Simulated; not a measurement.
{"formula": "ZnFe2F6", "space_group": "P4_2/mnm", "property": "magnetic ordering temperature, exchange couplings and magnons", "method": {"name": "r²SCAN+U (U = 2.5 eV on Fe) fit to collinear orders' energies, with a classical Monte Carlo", "program": "The DFT code and UppASD 6.0.2", "known_error": "On oxides and fluorides with a U it was mostly too low, and came within a quarter of the measured ordering temperature for 7 of 9 in our first test but only 1 of 11 in a second, where it gave 0.1 to 2 times the measured one, and it was far too high for a ferromagnetic iodide."}, "notes": ["The couplings are from the energies of collinear orders, with the relaxed crystal held. 18 runs were made, in cells of up to 36 atoms. The k-meshes have 24 to 75 points.", "The magnons are from linear spin-wave theory without anisotropy.", "The Curie–Weiss temperature is much rougher than an ordering temperature, and can have the wrong sign where couplings compete.", "A coupling's neighbours are the number of such pairs that an atom of its first site has, on average.", "With the same couplings, quantum spins S would have mean-field and Curie–Weiss temperatures (S + 1)/S times as large as these classical ones.", "With a U the couplings and magnons may still be too strong. Classical spins order too low, which can hide that in the temperature.", "The remaining notes are on the crystal's structure and ground state.", "In our tests on five chlorides and bromides, the gap in r²SCAN with a U was up to 1.5 eV too narrow. We have tested no fluoride, whose gap may be several eV too narrow.", "r²SCAN+U can choose the wrong magnetic order, or give one to a crystal that really has none."], "values": {"neel_temperature_K": 15, "mean_field_temperature_K": 31, "curie_weiss_temperature_K": -33, "model_keeps_the_order": true, "magnon_bandwidth_meV": 4.0, "fastest_magnon_speed_km_per_s": 1.4, "slowest_magnon_speed_km_per_s": 0.3, "mean_spins_with_what_they_induce_μB": {"Fe": 4.0}, "chief_couplings": [{"pair": "Fe–Fe", "distance_Å": 3.25, "neighbours": 1, "spins": "opposed", "J_meV": 0.64}, {"pair": "Fe–Fe", "distance_Å": 3.7, "neighbours": 4, "spins": "opposed", "J_meV": -2.08}, {"pair": "Fe–Fe", "distance_Å": 4.7, "neighbours": 4, "spins": "parallel", "J_meV": -0.04}, {"pair": "Fe–Fe", "distance_Å": 5.72, "neighbours": 4, "spins": "opposed", "J_meV": -0.11}, {"pair": "Fe–Fe", "distance_Å": 5.91, "neighbours": 8, "spins": "parallel", "J_meV": 0.03}, {"pair": "Fe–Fe", "distance_Å": 6.52, "neighbours": 1, "spins": "opposed", "J_meV": -0.05}, {"pair": "Fe–Fe", "distance_Å": 6.65, "neighbours": 2, "spins": "parallel", "J_meV": -0.15}, {"pair": "Fe–Fe", "distance_Å": 7.4, "neighbours": 2, "spins": "opposed", "J_meV": 0.0}]}, "structure": {"cell": {"a": 4.701, "c": 9.769}, "sites": [["Zn", "2a", 0, 0, 0], ["Fe", "4e", 0, 0, 0.3336], ["F", "4f", 0.2987, 0.2987, 0], ["F", "8j", 0.3022, 0.3022, 0.3373]], "relaxed_in": "r²SCAN+U (U = 2.5 eV on Fe)", "starting_structure": "a calculated one from the Alexandria database"}, "ground_state": {"method": "r²SCAN+U", "program": "dft", "energy_above_hull_meV_per_atom": 3, "magnetic_order": "antiferromagnetic"}, "notes_on_the_results": {"notes": ["They are fitted to E = −Σ J e·e over pairs of unit vectors, so a positive J favours parallel spins. There are 9 couplings, out to 7.4 Å, which take in those of longer bonds. The fit has no separate term for one bond within that reach. The fit misses the energies by 0.00 meV per spin, where those energies span 8.6 meV per spin.", "All of one atom's couplings add up to: Fe +7.96 meV. In such a sum each counts as positive where it favours this order. In the model, parallel spins lie 8.2 meV per spin above this order, with the structure held.", "In the model this order is stable against every small turn, so no spiral, canting or other order lies lower."]}, "run_times": {"this_property": ["r²SCAN+U single point, 12 runs (spin-polarised): from 18 s (18 atoms, 75 k-points) to 74 s (36 atoms, 24 k-points) on 4 vCPUs (AMD EPYC), summing to 9.6 min.", "r²SCAN+U single point, 6 runs (36 atoms, spin-polarised): from 20 s (24 k-points) to 51 s (36 k-points) on 16 vCPUs, summing to 3.1 min.", "UppASD, classical Heisenberg Monte Carlo temperature scan with the model's ground state and spin waves (4 spins and 52 couplings per cell, supercells of some thousands of spins): 45 s on 16 vCPUs (Intel Xeon).", "Together these used 1.7 vCPU-hours."]}}